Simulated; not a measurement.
{"formula": "Ag3Zn2Ga", "space_group": "Cmcm", "property": "electric field gradients and quadrupole couplings", "method": {"name": "r²SCAN", "program": "dft", "known_error": "In our tests on 74 crystals, 83 quadrupole couplings of various elements lay typically 10% from the measured ones, and within 25% four times in five, though small ones can be far off."}, "notes": ["The gradients are for atoms at rest. Vzz is the tensor's principal value of largest size. A coupling is the size of eQVzz/h, for the isotope's tabulated quadrupole moment Q (Stone, IAEA, INDC(NDS)-0833, 2021). A site's number counts its element's sites in the structure's order."], "caution": "Some of these results are doubtful; see the notes after them.", "structure": {"cell": {"a": 5.66, "b": 13.851, "c": 5.027}, "sites": [["Ag", "4c", 0, 0.1369, 0.25], ["Ag", "8g", 0.2496, 0.3187, 0.25], ["Zn", "8e", 0.2591, 0, 0], ["Ga", "4c", 0, 0.6471, 0.25]], "relaxed_in": "r²SCAN", "starting_structure": "a calculated one from the Alexandria database"}, "values": {"sites": {"Ag1": {"Vzz_1e21_V_per_m2": 0.79, "asymmetry": 0.47}, "Ag2": {"Vzz_1e21_V_per_m2": null}, "Zn": {"Vzz_1e21_V_per_m2": -3.21, "asymmetry": 0.83, "isotope": "67Zn", "quadrupole_coupling_size_MHz": 9.47, "highest_NQR_line_MHz": 2.58}, "Ga": {"Vzz_1e21_V_per_m2": -1.6, "asymmetry": 0.7, "Vzz_axis": "along b", "isotope": "69Ga", "quadrupole_coupling_size_MHz": 6.6, "highest_NQR_line_MHz": 3.56}}}, "ground_state": {"method": "r²SCAN", "program": "dft", "energy_above_hull_meV_per_atom": 94, "magnetic_order": "none"}, "notes_on_the_results": {"notes": ["In 10²¹ V/m², Vzz comes out as −0.4 (asymmetry 0.46) at Ag2. That isn't given as a value, since it changes much with the k-points.", "By Löwdin's projections, Ga's p orbital along the axis of Vzz holds 1.09 electrons, and the two across it 1.02 each on average. These counts move charge from anions to cations, so they compare only between sites with like neighbours, and to about 0.03 electron. In our tests an imbalance of under 0.2 electron followed the gradient poorly.", "At Ag1 and Zn, a coarser mesh of k-points may change the gradient by up to a quarter, or by 0.04 × 10²¹ V/m² where it is small.", "Where the asymmetry is near 1, Vzz's sign and axis say little."]}, "run_times": {"this_property": ["r²SCAN single point with electric field gradients (12 atoms, 1,056 k-points): 33 s on 16 vCPUs (Intel Xeon).", "r²SCAN single point with electric field gradients (12 atoms, 448 k-points): 35 s on 4 vCPUs (Intel Xeon).", "r²SCAN single point (12 atoms, 448 k-points): 49 s on 4 vCPUs (Intel Xeon).", "Together these used 14 vCPU-minutes."]}}